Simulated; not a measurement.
{"formula": "Pb2EuI6", "space_group": "R-3m", "property": "band gap", "method": {"name": "HSE06, without phonons or spin–orbit coupling", "program": "our DFT code", "known_error": "In our tests on three rock-salt chalcogenides of divalent europium, HSE06's gap was 1 to 1.5 eV narrower than the measured one, and we have no test on its other compounds."}, "notes": ["With divalent europium this gap depends on the code: VASP's is usually about 0.3 eV narrower than our DFT code's.", "Spin–orbit coupling, which is left out, may narrow this gap.", "In our tests on 186 insulators with lead, it took 0.3 eV off the gap in the median, and up to 1.4.", "HSE06 with spin–orbit coupling isn't set up here for magnets.", "The remaining notes are on the crystal's structure and ground state.", "r²SCAN can make the volume of a compound of divalent Eu 5% too small.", "r²SCAN puts europium's filled 4f states too high, so the real gap may be much wider than r²SCAN's.", "r²SCAN+rVV10 can choose the wrong magnetic order, or give one to a crystal that really has none."], "caution": "The crystal's structure or ground state is in some doubt; see the notes after the results.", "values": {"band_gap_eV": 2.21, "gap_type": "direct", "valence_top_at": "Γ", "conduction_bottom_at": "Γ", "least_direct_gap_eV": 2.21, "band_gap_with_spin_orbit_eV": null}, "structure": {"cell": {"a": 4.59, "c": 63.323}, "sites": [["Pb", "6c", 0, 0, 0.4447], ["Eu", "3a", 0, 0, 0], ["I", "6c", 0, 0, 0.0819], ["I", "6c", 0, 0, 0.1926], ["I", "6c", 0, 0, 0.3042]], "relaxed_in": "r²SCAN+rVV10", "starting_structure": "a calculated one, made by putting other elements into a structure from the Materials Project or the Crystallography Open Database and relaxing it with the learned potential PET-OMat"}, "ground_state": {"method": "r²SCAN+rVV10", "program": "our DFT code", "energy_above_hull_meV_per_atom": 4, "band_gap_eV": 0.44, "band_gap_with_spin_orbit_eV": 0.0, "magnetic_order": "ferromagnetic", "kind_of_order_is_decided_in_this_method": false}, "notes_on_the_results": {"notes": ["Both edges belong to the majority spin.", "The remaining notes are on the crystal's structure and ground state.", "The magnetic order is undecided, since the lowest states are too close to rank with confidence."]}, "run_times": {"this_property": ["Our DFT code, HSE06 single point with band energies (9 atoms, 25 k-points, bands at 5 k-points, spin-polarised): 88 s on 16 vCPUs (Intel Xeon)."]}}